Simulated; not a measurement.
{"formula": "CuMg2IrO6", "space_group": "P2_1/c", "property": "magnetic ground state among collinear orders", "method": {"name": "r²SCAN+U (U = 3 eV on Cu)", "program": "dft", "known_error": "It can choose the wrong order, or give one to a crystal that really has none, and on three antiferromagnets of divalent Cu in our tests, r²SCAN with a U made the strongest coupling 1.3 to 1.9 times the measured one. Its competing phases and elements may have used one too. Put on one zero, their energies agreed within 0.13 meV per atom in nine of ten, but about one magnetic run in fifty ended in another state."}, "notes": ["The moments are spins alone, and a site's is that within a sphere whose radius is about 0.4 of its atom's shortest bond. That holds only a third to three quarters of a 4d or 5d ion's spin.", "A label such as O1 counts that element's sites, in the structure's order.", "The values with spin–orbit coupling rest on a further run, with no atom moved and the spins started along c. All the others leave it out.", "The ground state's two gaps alone don't show whether spin–orbit coupling has inverted the bands.", "The magnetic orders were compared without spin–orbit coupling, which is strong on Ir, and can change which is lowest.", "Where Cu is beyond divalent, the gap and the moments can be false: r²SCAN with a U gave both to LaCuO₃, whose films are paramagnetic metals (Wang et al., arXiv:2504.07369, 2025)."], "caution": "Some of these results are doubtful; see the notes after them.", "structure": {"cell": {"a": 4.849, "b": 5.119, "c": 9.607, "beta": 119.59}, "sites": [["Cu", "2a", 0, 0, 0], ["Mg", "4e", 0.204, 0.0659, 0.7438], ["Ir", "2d", 0.5, 0, 0.5], ["O", "4e", 0.1251, 0.2031, 0.4286], ["O", "4e", 0.2032, 0.7044, 0.401], ["O", "4e", 0.4638, 0.0882, 0.2981]], "relaxed_in": "r²SCAN+U (U = 3 eV on Cu)", "starting_structure": "a calculated one from the Materials Project"}, "values": {"magnetic_order": "antiferromagnetic", "kind_of_order_is_decided_in_this_method": true, "net_moment_μB_per_formula_unit": 0.0, "site_moments_μB": {"Cu": [0.58, -0.58], "Ir": [1.03, -1.03], "O1": [0.14, -0.14], "O3": [0.22, -0.22]}, "with_spin_orbit": {"sizes_of_spin_moments_μB": {"Cu": 0.59, "Ir": 0.94, "O": {"from": 0.01, "to": 0.21}}}, "without_it_on_the_same_k_points": {"sizes_of_spin_moments_μB": {"Cu": 0.58, "Ir": 1.03, "O": {"from": 0.01, "to": 0.22}}}, "list_of_orders": [{"order": "the ground state's order (spins opposed in all of the Cu–Ir pairs at 3.52 Å, none at 4.20 Å and none of the Cu–Cu pairs at 5.12 Å)", "energy_meV_per_magnetic_atom": -15.6}, {"order": "spins opposed in all of the Cu–Ir pairs at 3.52 Å, half at 4.20 Å and none of the Cu–Cu pairs at 5.12 Å", "energy_meV_per_magnetic_atom": -8.5}, {"order": "Cu opposed to Ir (spins opposed in all of the Cu–Ir pairs at 3.52 Å, all at 4.20 Å and none of the Cu–Cu pairs at 5.12 Å)", "energy_meV_per_magnetic_atom": 0}]}, "ground_state": {"method": "r²SCAN+U", "program": "dft", "energy_above_hull_meV_per_atom": 47}, "notes_on_the_results": {"notes": ["By their coarse meshes of k-points, the list's energies can be several meV off.", "Spins are opposed in all of the Cu–Ir pairs at 3.53 Å and in none at 4.18 Å. The spins form alternating (010) layers, 2.6 Å apart.", "This is the lowest state found from 20 collinear starts. The list's distances and energies, per Cu or Ir atom, are from rougher runs with fewer k-points, on the structure relaxed from parallel spins. With the two compared states relaxed and with the full k-points, this state lies 16.0 meV per Cu or Ir atom below the state that parallel spins led to. Some spins of a parallel start turned over by themselves, so there is no relaxed parallel state to compare with. The list leaves out further states, from +6.8 up.", "The electrons with a U may settle in several states, and this is the lowest that a search found in this cell.", "The crystal has moments on Ir, which has no U, and in our tests on such compounds so narrow a gap in r²SCAN+U was typically a seventh of HSE06's."]}}